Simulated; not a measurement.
{"formula": "LaMoB4", "space_group": "Pbam", "property": "electric field gradients and quadrupole couplings", "method": {"name": "r²SCAN", "program": "dft", "known_error": "In our tests on 74 crystals, 83 quadrupole couplings of various elements lay typically 10% from the measured ones, and within 25% four times in five, though small ones can be far off."}, "notes": ["The gradients are for atoms at rest. Vzz is the tensor's principal value of largest size. A coupling is the size of eQVzz/h, for the isotope's tabulated quadrupole moment Q (Stone, IAEA, INDC(NDS)-0833, 2021). A site's number counts its element's sites in the structure's order.", "The remaining notes are on the crystal's structure and ground state.", "In an intermetallic compound, boride, carbide or silicide of a transition metal, the gap in r²SCAN can be too wide as well as too narrow."], "values": {"sites": {"La": {"Vzz_1e21_V_per_m2": -4.99, "asymmetry": 0.31, "isotope": "139La", "quadrupole_coupling_size_MHz": 24.9, "highest_NQR_line_MHz": 5.28}, "Mo": {"Vzz_1e21_V_per_m2": -0.77, "asymmetry": 0.43, "isotope": "95Mo", "quadrupole_coupling_size_MHz": 0.408, "highest_NQR_line_MHz": 0.118}, "B1": {"Vzz_1e21_V_per_m2": 0.44, "asymmetry": 0.77, "Vzz_axis": "along c", "isotope": "11B", "quadrupole_coupling_size_MHz": 0.432, "highest_NQR_line_MHz": 0.236}, "B2": {"Vzz_1e21_V_per_m2": 0.43, "asymmetry": 0.23, "Vzz_axis": "along c", "isotope": "11B", "quadrupole_coupling_size_MHz": 0.422, "highest_NQR_line_MHz": 0.213}, "B3": {"Vzz_1e21_V_per_m2": 0.44, "asymmetry": 0.65, "Vzz_axis": "along c", "isotope": "11B", "quadrupole_coupling_size_MHz": 0.429, "highest_NQR_line_MHz": 0.229}, "B4": {"Vzz_1e21_V_per_m2": 0.156, "asymmetry": 0.76, "Vzz_axis": "at 22° to its shortest bond (to B)", "isotope": "11B", "quadrupole_coupling_size_MHz": 0.153, "highest_NQR_line_MHz": 0.083}}}, "structure": {"cell": {"a": 6.174, "b": 11.961, "c": 3.769}, "sites": [["La", "4g", 0.1239, 0.1508, 0], ["Mo", "4g", 0.1244, 0.4191, 0], ["B", "4h", 0.0235, 0.6881, 0.5], ["B", "4h", 0.1111, 0.5454, 0.5], ["B", "4h", 0.1413, 0.9674, 0.5], ["B", "4h", 0.2241, 0.8185, 0.5]], "relaxed_in": "r²SCAN", "starting_structure": "a calculated one from the Alexandria database"}, "ground_state": {"method": "r²SCAN", "program": "dft", "energy_above_hull_meV_per_atom": 43, "magnetic_order": "none"}, "notes_on_the_results": {"notes": ["By Löwdin's projections, B1's p orbital along the axis of Vzz holds 0.83 electrons, and the two across it 0.83 each on average; B2's p orbital along the axis of Vzz holds 0.87 electrons, and the two across it 0.84 each on average; B3's p orbital along the axis of Vzz holds 0.83 electrons, and the two across it 0.83 each on average. These counts move charge from anions to cations, so they compare only between sites with like neighbours, and to about 0.03 electron. In our tests an imbalance of under 0.2 electron followed the gradient poorly."]}, "run_times": {"this_property": ["r²SCAN single point with electric field gradients (24 atoms, 150 k-points): 8 s on 16 vCPUs (AMD EPYC).", "r²SCAN single point (24 atoms, 150 k-points): 8 s on 16 vCPUs (AMD EPYC).", "Together these used 4.3 vCPU-minutes."]}}